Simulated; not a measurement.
{"material": "amorphous Si₇₃H₂₇ at 2.288 g/cm³", "nominal_atomic_percent": {"H": 27.0, "Si": 73.0}, "how_its_cells_were_made": "Learned potentials (NEPs) cooled 6 melts of about 126 atoms (starting temperature 1700 to 2100 K) at 4.7 to 280 K/ps, at the stated density. Of several coolings of each, the amorphous one of lowest energy was annealed by the learned potential PET-MAD. The amorphous ones were 5 from NEP89 and 1 from the NEP fitted to PBEsol. VASP, in r²SCAN+rVV10 without spin, then relaxed each glass's atoms at 0 K. Springs hindered gas molecules from forming while it was hot. The density is an input. So fast a quench leaves far more dangling bonds than a real film has, and the composition may really crystallise or unmix.", "cell": "Number 4 of 6. One cell's values scatter about the glass's.", "atoms_in_the_cell": {"H": 34, "Si": 92}, "structure": {"method": "A learned potential's quench, last relaxed in r²SCAN+rVV10 by our DFT code.", "cubic_cell_side_angstrom": 12.386, "positions_angstrom": {"H": [[8.33, 1.63, 3.49], [9.25, 0.38, 7.19], [7.9, 9.68, 11.11], [10.72, 10.3, 6.6], [8.39, 11.22, 10.0], [9.54, 10.26, 8.43], [8.56, 8.63, 9.1], [0.68, 10.32, 10.14], [9.43, 7.38, 7.27], [8.04, 8.53, 0.8], [9.57, 8.08, 11.43], [11.34, 9.12, 11.85], [4.84, 2.04, 4.6], [8.43, 6.88, 3.22], [10.0, 2.48, 7.28], [0.11, 0.31, 9.56], [9.75, 4.76, 7.84], [8.17, 1.29, 8.35], [10.84, 8.38, 5.52], [8.32, 4.28, 9.72], [10.69, 10.2, 10.49], [9.26, 2.68, 0.71], [8.55, 3.56, 2.86], [7.66, 10.39, 3.06], [9.78, 7.67, 2.22], [6.08, 0.99, 3.83], [8.55, 12.15, 2.3], [7.13, 11.35, 7.22], [9.8, 0.72, 9.38], [10.37, 3.3, 9.42], [8.81, 4.56, 12.28], [7.77, 10.88, 0.74], [9.74, 10.67, 0.75], [10.11, 11.78, 11.39]], "Si": [[11.09, 8.26, 2.6], [12.13, 11.96, 8.31], [6.54, 1.25, 0.83], [8.4, 2.04, 12.06], [6.92, 5.9, 1.6], [1.84, 7.84, 8.87], [3.59, 11.59, 3.62], [6.47, 6.99, 10.8], [1.26, 10.63, 0.83], [9.57, 10.34, 5.66], [5.42, 10.43, 9.36], [11.44, 4.31, 9.62], [4.9, 6.69, 5.39], [9.18, 5.58, 0.92], [1.76, 8.31, 5.54], [1.1, 3.15, 3.39], [2.28, 8.24, 3.29], [6.95, 1.86, 3.0], [6.41, 4.14, 3.11], [1.63, 1.83, 11.22], [6.93, 4.41, 7.24], [8.16, 8.36, 11.72], [11.09, 6.18, 12.12], [2.85, 6.12, 12.12], [7.95, 8.68, 5.68], [1.94, 12.07, 5.19], [2.93, 3.18, 1.74], [2.78, 8.1, 10.88], [4.7, 2.46, 0.08], [6.09, 7.98, 6.93], [4.14, 4.54, 3.17], [11.88, 5.58, 5.9], [5.33, 10.84, 4.97], [11.93, 8.09, 8.61], [5.34, 1.18, 7.58], [0.49, 6.82, 2.92], [1.86, 10.26, 11.05], [3.38, 0.39, 8.51], [7.4, 3.33, 10.41], [3.73, 4.08, 9.03], [5.23, 3.98, 10.85], [10.84, 1.1, 4.79], [5.94, 7.95, 2.21], [6.73, 6.38, 8.54], [12.34, 11.77, 4.13], [7.03, 11.73, 10.33], [8.91, 0.17, 5.73], [12.01, 4.09, 11.87], [9.87, 11.58, 1.92], [11.98, 7.83, 6.29], [5.24, 5.76, 12.32], [3.0, 0.84, 2.02], [4.98, 8.71, 10.8], [12.18, 8.9, 0.66], [3.67, 11.53, 10.4], [0.93, 2.54, 7.22], [11.76, 1.81, 11.73], [1.9, 3.97, 12.17], [2.64, 9.36, 7.36], [10.69, 6.49, 9.83], [2.72, 6.19, 5.93], [4.85, 9.87, 7.15], [11.28, 2.58, 3.04], [1.84, 11.5, 7.4], [6.49, 11.4, 0.22], [11.26, 0.99, 1.41], [3.41, 0.63, 12.11], [2.26, 2.28, 9.08], [3.13, 9.96, 1.98], [6.96, 1.39, 9.2], [5.08, 9.54, 0.66], [9.83, 4.3, 2.79], [1.19, 5.2, 4.42], [3.96, 3.16, 5.07], [1.95, 2.03, 5.21], [8.85, 7.23, 8.65], [6.79, 9.44, 3.81], [9.91, 4.98, 5.0], [2.32, 5.71, 8.14], [0.81, 0.07, 2.09], [8.46, 6.71, 4.69], [4.9, 3.38, 7.16], [10.7, 10.24, 3.66], [0.34, 4.63, 7.78], [11.39, 1.36, 7.02], [6.65, 12.3, 6.15], [0.78, 6.82, 0.67], [6.69, 5.28, 5.12], [10.89, 10.14, 9.03], [9.13, 3.81, 6.87], [4.15, 6.9, 3.23], [9.94, 0.76, 10.85]]}}, "density": {"method": "It's an input.", "g_per_cm3": 2.29}, "pressure": {"method": "The static pressure at that density, in r²SCAN+rVV10 by our DFT code.", "known_error": "It was within 1.5 GPa of VASP's in 19 films. It depends on the quench, and isn't a prediction of a deposited film's stress.", "gpa": 6.9}, "thermal_conductivity": {"method": "Calculated by the harmonic theory of Allen and Feldman, in r²SCAN+rVV10 without spin, by our plane-wave PAW DFT code. That relaxed the cell's atoms again at its volume, to 0.003 eV/Å, and found its force constants by perturbation theory, at 500 eV and the k-point (¼, ¼, ¼). They were interpolated to 4×4×4 wavevectors. The long-ranged forces of the Born charges are left out in this cell, where the filled and empty levels at that k-point, which may be a defect's, lie within 0.5 eV, and the levels there are smeared by 0.05 eV. A mode's diffusivity sums its couplings to the others by the heat flux, and we gave that sum's delta function a Gaussian's standard deviation of 1.1 meV, which is four spacings of the lower half of the modes. The modes have Bose–Einstein statistics, and the structure is frozen at every temperature. Anharmonicity, the long free paths of sound waves, any electrons' heat and a film's interfaces are left out.", "known_error": "It failed its check, and can read far too low. For 17 films of silicon nitride, silicon and carbon at room temperature, it gave a median 0.7 of the measured value, and 0.4 to 1.0 for eight in ten. It told them apart no better than one constant does. Hydrogenated silicon came out at a third of the measured value, and a bulk diamond-like carbon at under a tenth. Three carbon films read 0.8 to 1.5 at room temperature, and 0.4 to 0.9 at 100 K.", "cautions": ["Some of these results are doubtful; see the notes after them."], "at_300_k_w_per_m_k": 0.626, "along_x_y_and_z_at_300_k_w_per_m_k": [0.607, 0.614, 0.657], "by_temperature_w_per_m_k": {"100 K": 0.378, "150 K": 0.487, "200 K": 0.554, "250 K": 0.598, "300 K": 0.626, "400 K": 0.659, "500 K": 0.676, "600 K": 0.686}, "notes_on_the_results": {"cautions": ["In this cell, halving or doubling the Gaussian changes the value at 100 K by 10%."]}}, "run_times": ["r²SCAN+rVV10 relaxation, perturbation theory and Allen–Feldman sums in our DFT code (126 atoms): 1,369 s on 16 vCPUs (AMD EPYC)."]}